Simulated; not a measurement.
{"formula": "Pd7BiSb2", "space_group": "I4/mmm", "property": "orbital make-up of the electronic states", "method": {"name": "r²SCAN, with Löwdin's projections of the states", "program": "our DFT code", "known_error": "In our tests on 61 crystals, our DFT code and VASP agreed within 0.05 eV on a centre and 1 point on a share nine times in ten, but another choice of orbitals often changes a share by 10 to 60% of itself, and typically moves a centre by 0.1 eV, or by 0.3 for an early metal's d and 0.7 for a metal's p."}, "notes": ["Our DFT code projects the states on free atoms' orbitals, made orthogonal by Löwdin's method, and our own script averages over energy, so counts and shares are approximate.", "A shell's centre is the mean energy of the middle 80% of its filled states, over all its element's atoms, and its marks are the means around their 10% and 90% points. Its count includes its share of the bonds, so a formally empty shell has one too.", "Energies are from the Fermi level, and states are counted down to −12 eV, or −17 for Bi 6s, Bi 6p, Sb 5s and Sb 5p. A shell may have gaps between its marks, so its centre is a mean and needn't be a level. Weight in a distant band can pull a mark far out, and the centre too.", "Densities of states are of both spins, and are converged to about 5%, except beside narrow peaks and in dips. Those at the Fermi level are averaged over about 0.1 eV, so beside a steep edge they take in its tail.", "The rest of the states lies in shells that aren't named, such as most elements' outer s, or in no orbital, as between the atoms. Most metals' empty p shells aren't projected on, so their neighbours' counts and shares take in part of that weight.", "These states are calculated without spin–orbit coupling, which would split Bi 6p and Sb 5p."], "structure": {"cell": {"a": 4.11, "c": 21.896}, "sites": [["Pd", "2a", 0, 0, 0], ["Pd", "4d", 0, 0.5, 0.25], ["Pd", "8g", 0, 0.5, 0.0946], ["Bi", "2b", 0, 0, 0.5], ["Sb", "4e", 0, 0, 0.1704]], "relaxed_in": "r²SCAN", "starting_structure": "a calculated one from the Alexandria database"}, "values": {"filled_shells": {"Pd 4d": {"electrons_per_atom": 9.4, "centre_eV": -3.19, "lower_mark_eV": -5.1, "upper_mark_eV": -1.7}, "Bi 6s": {"electrons_per_atom": 1.7, "centre_eV": -11.4, "lower_mark_eV": -12.6, "upper_mark_eV": -3.1}, "Bi 6p": {"electrons_per_atom": 3.1, "centre_eV": -4.33, "lower_mark_eV": -6.2, "upper_mark_eV": -0.7}, "Sb 5s": {"electrons_per_atom": 1.5, "centre_eV": -10.49, "lower_mark_eV": -11.3, "upper_mark_eV": -4.3}, "Sb 5p": {"electrons_per_atom": 3.3, "centre_eV": -4.34, "lower_mark_eV": -6.0, "upper_mark_eV": -0.9}}, "states_at_the_fermi_level_per_eV_per_atom": 0.58, "mean_states_per_eV_per_atom_in_ranges_from_the_fermi_level": {"−1.5 to 0 eV": 0.45, "−0.3 to 0 eV": 0.41, "0 to 0.3 eV": 0.61, "0 to 1.5 eV": 0.45}, "shares_at_the_fermi_level_percent": {"Pd 4d": 51, "Sb 5p": 21, "Bi 6p": 13, "Sb 5s": 2, "Bi 6s": 1, "the rest": 12}, "states_at_the_fermi_level_per_eV_per_atom_of_its_element": {"Pd 4d": 0.42, "Bi 6s": 0.081, "Bi 6p": 0.74, "Sb 5s": 0.065, "Sb 5p": 0.61}}, "ground_state": {"method": "r²SCAN", "program": "our DFT code", "energy_above_hull_meV_per_atom": 71, "magnetic_order": "none"}, "notes_on_the_results": {"notes": ["Within 1.5 eV of the Fermi level the density of states, per eV and atom and averaged over about 0.1 eV, is highest (0.85) at the lower end of that range. Within 1.5 eV of the Fermi level it is lowest (0.24) at −0.40 eV."]}, "run_times": {"this_property": ["Our DFT code, r²SCAN single point with density of states (10 atoms, 9×9×9 k-mesh, 16×16×16 k-mesh for the density of states): 26 s on 16 vCPUs (AMD EPYC)."]}}